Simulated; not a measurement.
{"formula": "ScMnFe2C", "space_group": "P4/mmm", "property": "relaxed structure and formation energy", "method": {"name": "r²SCAN", "program": "dft", "known_error": "On magnetic metals in our tests, it missed measured formation enthalpies by 0.08 eV per atom and volumes by 2% on average. Its competing phases and elements may have used any of our builds. Put on one zero, their energies agreed within 0.13 meV per atom in nine of ten, but about one magnetic run in fifty ended in another state."}, "notes": ["A learned potential took the relaxation's first steps, and DFT finished it. No distortion of lower symmetry was looked for, except any that an order of spins or orbitals brings, so the crystal may be unstable against one.", "The hull is built from a list of measured and predicted phases of these elements, in the same method. Most of those were relaxed by a learned potential and then loosely by DFT, which in a few left the potential's cell as it was.", "In our tests the cohesive energies of 22 transition metals missed by 0.4 eV per atom on average, and a compound carries its elements' errors in proportion.", "The states at the Fermi level are averaged over about 0.1 eV.", "Our list of phases has no other structure of this formula, so none was compared.", "r²SCAN puts the magnetic metals Cr, Fe and Co too low in energy beside many of their compounds, so one that has been made can seem unstable, most of all where that element is among its competing phases. In our tests, the formation energies of CoSb, Co₂P, Zr₂Co, HfCo₂, FeGe, FeSi and Cr₃Si lay about 0.1 to 0.2 eV per atom above measured ones, but those of Pt's alloys with Cr or Fe (CrPt₃, FePt, FePt₃ and Fe₃Pt) lay about as far below.", "r²SCAN can give a metal moments that are too large, or that the real one lacks, and can choose the wrong order."], "values": {"formation_energy_eV_per_atom": -0.035, "energy_above_hull_meV_per_atom": 219, "cohesive_energy_eV_per_atom": 4.88, "band_gap_eV": 0.0, "states_at_fermi_level_per_eV_per_atom": 0.59, "unenhanced_sommerfeld_coefficient_mJ_per_K2_per_mol_of_atoms": 1.39, "density_g_per_cm3": 5.83, "volume_Å3_per_atom": 12.74, "magnetic_order": "ferrimagnetic", "kind_of_order_is_decided_in_this_method": true, "net_moment_μB_per_formula_unit": 7.29, "dimensions_of_bonding": 3, "is_polar": false, "nearest_neighbours_Å": {"Fe–C": 1.99, "Mn–C": 2.01, "Sc–Mn": 2.82}, "neighbours": {"Sc": "4 Mn at 2.82 Å and 8 Fe at 2.83 Å [cuboctahedron]", "Mn": "2 C at 2.01 Å (180° apart), 4 Sc at 2.82 Å and 8 Fe at 2.83 Å", "Fe": "2 C at 1.99 Å (180° apart), 4 Fe at 2.82 Å, 4 Sc at 2.83 Å and 4 Mn at 2.83 Å", "C": "4 Fe at 1.99 Å and 2 Mn at 2.01 Å [CFe₄Mn₂ octahedron]"}, "shortest_distances_of_other_pairs_Å": {"Sc–Sc": 3.99, "Mn–Mn": 3.99}, "lowest_mixture_of_other_formulas": [{"formula": "Fe", "share_of_atoms": 0.4}, {"formula": "Sc3MnC4", "space_group": "Immm", "share_of_atoms": 0.229, "formation_energy_eV_per_atom": -0.554, "structure_is_by_analogy": true}, {"formula": "Sc4C3", "space_group": "I-43d", "share_of_atoms": 0.2, "formation_energy_eV_per_atom": -0.641, "structure_is_from": "the Materials Project"}, {"formula": "Mn", "share_of_atoms": 0.171}], "energy_above_that_mixture_meV_per_atom": 219}, "structure": {"cell": {"a": 3.985, "c": 4.011}, "sites": [["Sc", "1a", 0, 0, 0], ["Mn", "1c", 0.5, 0.5, 0], ["Fe", "2e", 0, 0.5, 0.5], ["C", "1d", 0.5, 0.5, 0.5]], "relaxed_in": "r²SCAN", "before_relaxation": {"source": "a calculated one from the Alexandria database", "space_group": "P4/mmm", "cell": {"a": 3.855, "c": 3.849}, "sites": [["Sc", "1a", 0, 0, 0], ["Mn", "1c", 0.5, 0.5, 0], ["Fe", "2e", 0, 0.5, 0.5], ["C", "1d", 0.5, 0.5, 0.5]]}}, "notes_on_the_results": {"notes": ["The formation energy is relative to hcp Sc (ferromagnetic in r²SCAN, unlike the real metal; the moments lower that metal by about 40 meV per Sc atom), antiferromagnetic δ-Mn (lower in r²SCAN than its usual form), ferromagnetic bcc Fe and graphite."]}, "run_times": {"relaxation_and_ground_state": ["The learned potential PET-OMat, first guess at the structure, which DFT may not use (5 atoms): 8 s on 4 vCPUs (Intel Xeon).", "r²SCAN single point, 2 runs (5 atoms, spin-polarised): 15 s (150 k-points) and 22 s (686 k-points, light settings) on 4 vCPUs (Intel Xeon).", "r²SCAN relaxation (5 atoms, 640 k-points, spin-polarised, 9 steps): 29 s on 4 vCPUs (Intel Xeon).", "r²SCAN relaxation, 3 runs (10 atoms, spin-polarised): from 16 s (294 k-points, 5 steps) to 24 s (7×7×7 k-mesh, 8 steps) on 16 vCPUs (Intel Xeon), summing to 60 s.", "r²SCAN single point, 15 runs: from 6 s (5 atoms, 686 k-points, light settings) to 38 s (10 atoms, 350 k-points, spin-polarised, light settings) on 4 vCPUs (Intel Xeon), summing to 4.3 min.", "r²SCAN single point (10 atoms, 7×7×7 k-mesh, spin-polarised, light settings): 13 s on 16 vCPUs (Intel Xeon).", "r²SCAN single point with band energies (5 atoms, 1,296 k-points, bands at 292 k-points, spin-polarised): 11 s on 16 vCPUs (Intel Xeon).", "Together these used 45 vCPU-minutes."]}}